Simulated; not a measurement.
{"formula": "PbCrO4", "space_group": "Pnma", "property": "effective masses", "method": {"name": "r²SCAN without spin–orbit coupling or phonons, as the bare bands' conductivity masses, averaged over each edge's carriers at 300 K", "program": "The DFT code and BoltzTraP2 26.3.1", "known_error": "In our tests against HSE06 with spin–orbit coupling, r²SCAN's mean masses were 8% off for the electrons of 12 semiconductors and 13% off for the holes of nine, which were mostly too light."}, "notes": ["A carrier's mass is the harmonic mean over directions.", "The distance to the next band is the least at one k-point, among the states within 0.1 eV of the edge.", "Spin–orbit coupling on its heavy atoms can change the masses markedly.", "Coordinates of k are in the reciprocal axes of the conventional cell.", "The remaining notes are on the crystal's structure and ground state.", "A real form can lie above another if it is made at high pressure or temperature. DFT can also misrank two forms, as r²SCAN puts rutile above anatase, and hcp Co above bcc.", "The gap in r²SCAN is typically 20 to 30% too narrow, by our tests."], "values": {"electron_mass_mₑ": 1.2, "electron_masses_by_direction_mₑ": {"along b": 0.69, "along c": 1.9, "along a": 2.0}, "electron_density_of_states_mass_mₑ": 1.3, "effective_density_of_conduction_states_at_300_K_per_cm3": 3.8e+19, "conduction_bottom_at": "Γ", "distance_to_the_next_conduction_band_eV": 0.14, "hole_mass_mₑ": 2.4, "hole_masses_by_direction_mₑ": {"along a": 0.96, "along b": 8.3, "along c": 9.8}, "hole_density_of_states_mass_mₑ": 6.8, "effective_density_of_valence_states_at_300_K_per_cm3": 4.5e+20, "valence_top_at": "near k = (0, 0, 0.32)", "distance_to_the_next_valence_band_eV": 0.0}, "structure": {"cell": {"a": 8.34, "b": 5.705, "c": 7.412}, "sites": [["Pb", "4c", 0.2052, 0.25, 0.1951], ["Cr", "4c", 0.056, 0.25, 0.6766], ["O", "4c", 0.2002, 0.25, 0.5272], ["O", "4c", 0.3815, 0.25, 0.9206], ["O", "8d", 0.0721, 0.0089, 0.7997]], "relaxed_in": "r²SCAN", "starting_structure": "a measured one from the Crystallography Open Database"}, "ground_state": {"method": "r²SCAN", "program": "dft", "energy_above_hull_meV_per_atom": 21, "magnetic_order": "none"}, "notes_on_the_results": {"notes": ["The valence band comes within 0.02 eV of its top at Γ too.", "The remaining notes are on the crystal's structure and ground state.", "The crystal lies 21 meV per atom above another structure of this formula, a measured one (COD 9015975) in space group P2_1/c."]}, "run_times": {"this_property": ["r²SCAN single point with band energies, 5 runs (24 atoms, 24 k-points): from 8 s (bands at 36 k-points) to 29 s (bands at 320 k-points) on 16 vCPUs (AMD EPYC), summing to 99 s.", "r²SCAN single point with band energies, 2 runs (24 atoms, 24 k-points): 10 s (bands at 1 k-point) and 20 s (bands at 14 k-points) on 4 vCPUs (AMD EPYC).", "BoltzTraP2, band interpolation and Boltzmann transport (24 atoms, 6 bands, 478 irreducible k-points): 16 s on 4 vCPUs (AMD EPYC).", "Together these used 29 vCPU-minutes."]}}